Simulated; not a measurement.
{"what": "Modifying a surface, as before an etch: OH replaced by Br, on AlN(0001), with OH on three in four of the top Al atoms and H₂O on the rest", "coverage": "9 exchanges in the cell, which is 9.0 per nm², or 3/4 for each (1×1) cell of the unreconstructed face", "series": "The coverage changes, through 1, 3, 6 and 9 in the cell.", "method": "Plane-wave PAW DFT in our DFT code, with a smooth cutoff centred on 570 eV, a Γ-centred 2×2 mesh, a dipole correction, and Gaussian smearing of 0.02 eV, extrapolated to zero. Slabs and gases were relaxed in r²SCAN+rVV10. RPBE, rev-vdW-DF2 and HSE06 are single points on the r²SCAN+rVV10 structures and lattice, and of those only rev-vdW-DF2 has dispersion. The cell keeps the untreated lattice, so a modified layer can be strained. Energies have no zero-point, thermal or spin–orbit terms, and none is a barrier. Each slab's energy had a search for lower electronic states, spin-polarised ones included (a lighter one in HSE06). Each gas is the lowest of a few shapes, in each functional's own lowest spin, which needn't be the measured ground state.", "starting_surface": "Al₄₈H₂₄N₄₈O₁₂, over 100.1 Å². The slab was cut from the bulk crystal, with 4 bilayers, and H on three in four of the back's N atoms, which fills its bands. The lowest 2 bilayers and those H are held. The top's arrangement is the lowest in DFT of several that annealing with the learned potential PET-MAD-S proposed. The slab is undoped, so the field of the crystal's spontaneous polarisation isn't screened by carriers. Its lowest empty level lies at its back, which narrows its gap and can take an adsorbate's electron.", "search": "Basin hopping with short anneals, on the learned potentials PET-MAD-XS and PET-MAD-S (1.6), which have no spin, tried 9,440 structures, with the added atoms on the surface, in its bonds and beneath it. From the lowest, 200 more were tried on another learned potential. The lowest structures at a neighbouring coverage (after a further search) and with other added elements were also tried here, first on a learned potential. The structure shown was missed by this coverage's own search, and found by a further search from a neighbouring coverage's lowest. The surface's own atoms could move, but none was added or lost beyond the exchange, which fixes only the net composition. A structure didn't count if a molecule had come off (but for a hydride that hydrogen bonds hold), if two like added atoms had bonded, if one lay among the held atoms, or if it stood over 6 Å above the starting top. DFT calculated 26 of them and relaxed 21, with PET-MAD-S choosing the optimiser's steps. The lowest in this cell needn't be the real surface's form, nor one that it can reach.", "known_errors": "This surface's values haven't been checked against measurements. On elemental metals, r²SCAN+rVV10 overbound 14 measured adatoms by a mean 12% of their bonds (0.41 eV), and RPBE erred by 5%. Against nine measured enthalpies of reactions among main-group gases, the bare electronic energies were off by a mean 2% (0.16 eV) in r²SCAN+rVV10, 8% in RPBE, 5% in rev-vdW-DF2 and 2% in HSE06. Against four of tungsten's fluorides, which also lack spin–orbit coupling, r²SCAN+rVV10 overbound by a mean 7% (0.9 eV). Removal energies haven't been checked against measurements, and aren't etch rates. They can jump by several eV between coverages, with how well the hole heals. Of about 1,600 whose remaining atoms another calculation also reached, a fifth were over 10% lower with the rest in its lowest known form. RPBE's removal energies can be far below the others'. In one test each on Si, TiN and HfO₂, relaxing the slabs in RPBE at its own volume raised them by 1, 5 and 19% (up to 0.65 eV), which closed under a fifth of that difference. A second search, twice as hard and from another seed, ended over 0.05 eV a cell above or below the first in 3 of 78 plain overlayers, and in 33 of 76 rebuilt layers. Those 33 differed by a median 3% of the mean reaction energy (0.04 eV), and four by over 10%. On the same structures and one k-point, VASP differed from our DFT code by a mean 0.7% in both 173 reaction energies (0.01 eV) and 100 removal energies (0.03 eV). Lower structures can still have been missed. A rebuilt layer's shift of levels depends on the structure that its search ended in, which all the methods share. In 76 such layers a second search moved it by a mean 22% (0.24 eV) in r²SCAN+rVV10, and by up to 2 eV, with a change of sign. It moved 78 plain overlayers' shifts by a mean 4%, and seven of those by 0.05 to 0.5 eV.", "lowest_structure_in_r²SCAN+rVV10": "Back bonds broken in the cell, besides those of the atoms that were exchanged: 6. Added atoms that lie beneath a neighbour: 0. Atoms other than H, N, O, S and halogens that lie over 1.2 Å from the starting places that they best match: 2 Al (up to 5.3 Å; 2 lifted by over 1.5 Å, and at most 2.8). New bonds to the starting surface's terminal groups aren't counted, though those can take part. The starting surface had 3 H₂O more.", "reaction_energies_eV (negative is downhill)": [{"reaction": "OH(surface) + HBr(g) → Br(surface) + H₂O(g)", "methods_on_its_sign": "they agree", "mean_from_6_to_9_in_the_cell": {"r²SCAN+rVV10": 0.94, "RPBE": 0.98, "rev-vdW-DF2": 0.87, "HSE06": 0.96}}, {"reaction": "OH(surface) + 1/2 Br₂(g) → Br(surface) + 1/2 O₂(g) + 1/2 H₂(g)", "methods_on_its_sign": "they agree"}], "taking_off_an_atom": {"about": "The energy to take one atom of the surface into the gas, alone or with ligands from within 5 Å. PET-MAD-S ranked up to 12 unlike atoms that have enough within that reach, mostly with only their own and the nearest others, and DFT relaxed what the easiest of those left behind. That had no further search, so each value is an upper bound on its reaction's energy in this cell. A lone atom was taken from a modified site. Bonds and moves are net changes, since a like atom can drop into the hole. Only these products were tried.", "from_this_surface": [{"leaves_as": "AlBr₃(g)", "its_unpaired_electrons_in_r²SCAN+rVV10": 0, "energy_eV": {"RPBE": 0.8, "rev-vdW-DF2": 2.71, "HSE06": 2.08}, "methods_on_the_sign": "they agree", "bonds_cut": {"Al–O": 2, "Al–Br": 1}, "net_bonds_gained_by_the_rest": {"Al–O": 2, "Al–Br": -1}, "its_ligands": "It had 2 of its 3 ligands, and took 1 from other atoms.", "atoms_tried": 8, "largest_move_of_the_rest_Å": 1.6, "with_the_rest_in_its_lowest_known_form": {"about": "Another calculation reached a lower structure of the remaining atoms, by taking AlBr₃ off the surface with OH replaced by Br (9 in the cell), in another structure of that surface. Getting there from this one may take several hops, which weren't calculated.", "energy_eV": {"r²SCAN+rVV10": 2.5, "RPBE": 0.95, "rev-vdW-DF2": 2.2, "HSE06": 1.74}}}]}, "the_modified_layer": {"about": "All in r²SCAN+rVV10, as means over each group. For the surface's own atoms, two numbers are the values before and after the modification. Bonds are judged by distance. A back bond joins two of the starting surface's atoms, other than H and terminal groups, and counts as broken once it's 25% longer or another atom has gone into it. ICOHP (more negative for a stronger covalent bond, and not a bond energy) and the bond order ICOBI come from our DFT code's own, still provisional projection, and compare only between bonds of the same elements. Bader's charges are left out where their basins are in doubt. Löwdin's depend on the projection, and show only trends.", "added_atoms": [{"atoms": "7 Br, bonded to 1 Al", "height_over_those_Å": 1.91, "Bader_charge_e": -0.79, "Löwdin_charge_e": -0.21, "Br–Al": {"length_Å": 2.289, "range_Å": [2.21, 2.37], "ICOHP_eV": -6.62, "ICOBI": 0.88}}, {"atoms": "2 Br, bonded to 2 Al", "height_over_those_Å": 1.54, "Bader_charge_e": -0.81, "Löwdin_charge_e": -0.07, "Br–Al": {"length_Å": 2.507, "range_Å": [2.38, 2.83], "ICOHP_eV": -4.25, "ICOBI": 0.55}}], "lowest_and_highest_added_atom_over_the_starting_top_Å": [-0.32, 2.65], "mean_distance_to_the_nearest_like_added_atom_Å": {"Br": 3.48}, "the_surface's_atoms": [{"atoms": "7 Al, bonded to 1 Br of the added atoms", "rise_Å": 0.03, "Bader_charge_e": [2.52, 2.48], "change_of_Löwdin_charge_e": -0.15, "back_bonds_an_atom": {"before": 3.0, "kept": 3.0}, "kept_back_bonds": {"to": "N", "length_Å": [1.894, 1.89], "ICOHP_eV": [-5.6, -5.48], "ICOBI": [0.601, 0.605]}}, {"atoms": "2 lifted Al, bonded to 2 Br of the added atoms", "rise_Å": 2.82, "Bader_charge_e": [2.52, 2.49], "change_of_Löwdin_charge_e": -0.17, "back_bonds_an_atom": {"before": 3.0, "kept": 0.0, "broken": 3.0}}], "broken_back_bonds_in_the_cell": 6}, "levels_eV": {"about": "The edges are the highest filled and lowest empty levels on the mesh, from the vacuum over the top face. The whole slab's are often states of its untreated back, so the upper half's take only levels with a third or more of their weight above about the starting slab's middle, and can jump by 1 eV or more as a level crosses that share. They are a thin slab's, which may be surface states, and aren't the bulk's ionisation energy or electron affinity.", "edges": {"r²SCAN+rVV10": {"before": {"whole_slab": [-6.9, -3.38], "upper_half": [-6.9, -1.67]}, "after": {"whole_slab": [-7.28, -5.28], "upper_half": [-7.28, -3.54]}}, "HSE06": {"before": {"whole_slab": [-7.54, -3.5], "upper_half": [-7.54, -1.61]}, "after": {"whole_slab": [-7.77, -5.38], "upper_half": [-7.77, -3.44]}}}, "rise_of_the_vacuum_level_over_the_held_atoms'_potential": {"RPBE": 1.79, "rev-vdW-DF2": 1.76, "HSE06": 1.88}}, "other_structures": {"others_that_r²SCAN+rVV10_relaxed_to_within_0.01_to_0.2_eV_a_cell": 2, "some_with_other_sites_or_bonds (which needn't be the next lowest)": [{"r²SCAN+rVV10_energy_above_this_one_eV_a_cell": 1.2, "added_atoms": "8 Br bonded to 1 Al; 1 Br bonded to 2 Al. Broken bonds of the surface's own: 3."}, {"r²SCAN+rVV10_energy_above_this_one_eV_a_cell": 3.14, "added_atoms": "3 Br bonded to 1 Al; 2 Br bonded to 1 H; 2 Br bonded to 3 Al; 1 Br bonded to 2 Al; 1 Br held by hydrogen bonds alone. Broken bonds of the surface's own: 0."}]}, "structure": {"about": "Relaxed in r²SCAN+rVV10, in Cartesian Å, and without its 81 deepest atoms.", "cell": [[10.752, 0.0, 0.0], [-5.376, 9.311, 0.0], [0.0, 0.0, 31.0]], "added": ["Br 3.64 8.27 16.02", "Br -0.34 8.00 15.46", "Br 6.31 2.11 14.88", "Br -0.73 1.53 13.46", "Br 1.69 5.97 13.37", "Br 5.07 4.86 13.34", "Br -1.66 4.76 13.31", "Br 2.62 2.26 13.19", "Br -3.08 8.06 13.05"], "others": ["Al 5.85 0.12 13.92", "Al 3.50 8.78 13.87", "H 4.74 6.88 13.14", "O 2.03 9.13 13.00", "O 4.44 7.76 12.77", "O 5.00 0.09 12.36", "Al 1.71 9.30 11.22", "Al -0.90 7.99 11.20", "Al 4.41 1.43 11.17", "Al -0.86 4.69 11.17", "H 6.91 4.76 11.10", "Al 1.77 6.18 11.08", "Al 4.54 4.65 11.07", "Al 1.87 3.03 11.07", "Al -3.58 9.23 11.06", "Al 9.87 1.51 11.04", "Al 4.38 7.75 10.98", "H -2.53 6.26 10.91", "H 8.14 3.16 10.83", "H 6.49 2.45 10.72", "H 6.49 6.95 10.70", "N 0.91 4.58 10.52", "N 0.89 7.75 10.51", "N 8.89 0.02 10.50", "N 0.89 1.50 10.49", "N -1.60 6.31 10.49", "N 3.64 3.08 10.47", "N 6.20 1.50 10.46", "N 3.54 6.17 10.45", "N -1.66 3.12 10.45", "N 6.21 4.65 10.38", "N 6.13 7.84 10.35", "N 3.49 0.02 10.33"]}, "run_times": ["r²SCAN+rVV10 relaxation of the starting surface in our DFT code, with other functionals' single points (132 atoms): 369 s on 16 vCPUs (AMD EPYC).", "r²SCAN+rVV10 relaxations of a gas in our DFT code, with other functionals' single points, 6 runs (2 to 4 atoms): 29 to 800 s each on 8 vCPUs (AMD EPYC).", "r²SCAN+rVV10 relaxations with the treatment undone, in our DFT code (132 atoms): 1,251 s on 16 vCPUs (Intel Xeon 6975P-C).", "HSE06 single points in our DFT code, from r²SCAN+rVV10's states, 2 runs (123 to 132 atoms): 39 to 46 s each on one H100.", "basin hopping on the learned potentials PET-MAD-XS and PET-MAD-S (1.6), 4 runs (123 atoms): 2,157 to 2,605 s each on 16 vCPUs (AMD EPYC, Intel Xeon).", "random changes to structures, with no calculation: 11 s on 4 vCPUs (AMD EPYC).", "relaxations with a learned potential, and not DFT, 3 runs (123 atoms): 3 to 27 s each on one shared H100.", "r²SCAN+rVV10 relaxations of a coverage's candidates in our DFT code, with other functionals' single points, 3 runs (123 atoms): 727 to 2,133 s each on 16 vCPUs (AMD EPYC, AMD EPYC 9755).", "r²SCAN+rVV10 relaxations of the surfaces that products leave behind, in our DFT code, with other functionals' single points (119 atoms): 656 s on 16 vCPUs (AMD EPYC 9755)."]}